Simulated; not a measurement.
{"formula": "GdRuO4", "space_group": "C2/c", "property": "band gap", "method": {"name": "HSE06, without phonons or spin–orbit coupling", "program": "dft", "known_error": "In our one test on a magnet of a 4d or 5d metal HSE06's gap was about 2 eV wider than the measured one, and in 44 magnetic insulators of 3d metals it missed by 0.7 eV on average."}, "notes": ["Whether the gap is direct is judged in the zone of the magnetic cell, which is twice as large as the crystal's primitive cell and folds its bands.", "HSE06 with spin–orbit coupling isn't set up here for magnets.", "The remaining notes are on the crystal's structure and ground state.", "r²SCAN can choose the wrong magnetic order, or give one to a crystal that really has none."], "caution": "The crystal's structure or ground state is in some doubt; see the notes after the results.", "values": {"band_gap_eV": 2.2, "gap_type": "indirect", "least_direct_gap_eV": 2.27, "band_gap_with_spin_orbit_eV": null}, "structure": {"cell": {"a": 6.791, "b": 10.847, "c": 5.009, "beta": 127.02}, "sites": [["Gd", "4e", 0, 0.1361, 0.25], ["Ru", "4e", 0, 0.5835, 0.25], ["O", "8f", 0.146, 0.2976, 0.6566], ["O", "8f", 0.2325, 0.4611, 0.2269]], "relaxed_in": "r²SCAN", "starting_structure": "a calculated one from the Open Quantum Materials Database"}, "ground_state": {"method": "r²SCAN", "program": "dft", "energy_above_hull_meV_per_atom": 51, "band_gap_eV": 0.89, "magnetic_order": "antiferromagnetic"}, "notes_on_the_results": {"notes": ["The remaining notes are on the crystal's structure and ground state.", "The crystal lies 51 meV per atom above another structure of this formula, one built by analogy with a form of SmRuO₄, in space group P2_1/c.", "In its magnetic order, a distortion shifts atoms by up to 0.01 Å, which is averaged out in the structure that is given.", "The ground state leaves out spin–orbit coupling, which is strong on Ru, and can change or remove the moments, and with them the order and any gap."]}, "run_times": {"this_property": ["HSE06 single point with band energies (24 atoms, 24 k-points, bands at 5 k-points, spin-polarised): 70 s on 16 vCPUs (AMD EPYC)."]}}